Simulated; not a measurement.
{"formula": "AgSb2F12", "space_group": "P-1", "property": "altermagnetism and spin splitting", "method": {"name": "r²SCAN+rVV10", "program": "dft", "known_error": "Its classing of a given order agreed with a second analysis for all 137 antiferromagnets in our tests, so it is as sure as the calculated order and structure."}, "notes": ["These values belong to the calculated collinear order, which may well not be the real one, and another order would have others.", "The values leave out spin–orbit coupling.", "The remaining notes are on the crystal's structure and ground state.", "Without a U, the gap in r²SCAN+rVV10 of a compound with moments on an open d shell can be several times too narrow.", "r²SCAN+rVV10 can choose the wrong magnetic order, or give one to a crystal that really has none."], "caution": "The crystal's structure or ground state is in some doubt; see the notes after the results.", "structure": {"cell": {"a": 5.009, "b": 5.343, "c": 8.516, "alpha": 76.8, "beta": 89.73, "gamma": 68.05}, "sites": [["Ag", "1a", 0, 0, 0], ["Sb", "2i", 0.2392, 0.5262, 0.7273], ["F", "2i", 0.1508, 0.2515, 0.2742], ["F", "2i", 0.1736, 0.2761, 0.6275], ["F", "2i", 0.1991, 0.2896, 0.9353], ["F", "2i", 0.3068, 0.7428, 0.8704], ["F", "2i", 0.3091, 0.7526, 0.546], ["F", "2i", 0.3623, 0.6955, 0.2214]], "relaxed_in": "r²SCAN+rVV10", "starting_structure": "a measured one from the Crystallography Open Database"}, "values": {"is_altermagnet": false, "largest_spin_moment_within_a_sphere_μB": 0.62}, "ground_state": {"method": "r²SCAN+rVV10", "program": "dft", "energy_above_hull_meV_per_atom": 0, "magnetic_order": "antiferromagnetic", "kind_of_order_is_decided_in_this_method": false}, "notes_on_the_results": {"notes": ["In the calculated order, spins are opposed in all of the Ag–Ag pairs at 5.01 Å and in all at 5.34 Å. The real crystal's pattern can be another.", "It isn't an altermagnet, since a translation takes one spin's atoms to the other's, which makes the two spins' bands the same at every k-point. None of the orders that were searched is one.", "The remaining notes are on the crystal's structure and ground state.", "Its volume ends 7% smaller than in the measured structure from which it began. The calculation leaves out thermal and zero-point expansion.", "The magnetic order is undecided, since the lowest states are too close to rank with confidence.", "The gap depends on the order: in r²SCAN+rVV10 and on the same k-points, another state, with a net moment of 1.0 μB per formula unit, has a gap that is 0.10 eV narrower."]}}